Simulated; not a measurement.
{"formula": "LaIrPtP2", "space_group": "P4/nmm", "property": "Mössbauer parameters", "of": {"nucleus": "193Ir"}, "method": {"name": "r²SCAN", "program": "dft", "known_error": "These runs use's own PAW data, which differ from the ground state's."}, "notes": ["Spin–orbit coupling is left out, which can move the gradients at and beside Ir and Pt. In our tests it moved some heavy elements' by next to nothing, and Bi's in Bi₂Se₃ by over half."], "values": {"sites": {"Ir": {"isomer_shift_mm_per_s": 0.49, "quadrupole_splitting_mm_per_s": -0.89, "Vzz_1e21_V_per_m2": -5.74, "asymmetry": 0, "Vzz_axis": "along c (towards a neighbouring P)"}}}, "structure": {"origin_choice": 2, "cell": {"a": 4.296, "c": 9.504}, "sites": [["La", "2c", 0.25, 0.25, 0.2563], ["Ir", "2c", 0.25, 0.25, 0.6074], ["Pt", "2a", 0.75, 0.25, 0], ["P", "2b", 0.75, 0.25, 0.5], ["P", "2c", 0.25, 0.25, 0.8588]], "relaxed_in": "r²SCAN", "starting_structure": "a calculated one from the Open Quantum Materials Database"}, "ground_state": {"method": "r²SCAN", "program": "dft", "energy_above_hull_meV_per_atom": 60, "magnetic_order": "none"}, "notes_on_the_results": {"notes": ["The parameters are for atoms at rest. Velocities are for the γ ray of 73 keV. The splitting has the sign of eQVzz, for the ground level's tabulated quadrupole moment Q of +751 mb (Stone, IAEA, INDC(NDS)-0833, 2021).", "By Löwdin's projections in the DFT code, Ir's d orbitals hold 8.01 electrons, and dxy + dx²−y² − (dxz + dyz)/2 − dz² is −0.13, with z along the axis of Vzz. These counts move charge from anions to cations, so they compare only between sites with like neighbours, and to about 0.03 electron. A positive imbalance makes Vzz more positive, but uneven p orbitals, which aren't counted, often outweigh it.", "The isomer shift is against Ir metal, from the density at the nucleus by a straight line that is fitted to the measured shifts of 7 sites. So few sites make the known error itself unsure, and five of them are complex ions, which we calculated in salts of our own choice."]}, "run_times": {"this_property": ["r²SCAN single point with electric field gradients (10 atoms, 2,250 k-points): 1.9 min on 4 vCPUs (Intel Xeon).", "r²SCAN single point with electric field gradients on a coarser k-mesh as a check (10 atoms, 1,152 k-points): 54 s on 4 vCPUs (Intel Xeon).", "r²SCAN single point (10 atoms, 486 k-points): 20 s on 4 vCPUs (AMD EPYC).", "Together these used 12 vCPU-minutes."]}}